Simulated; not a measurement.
{"formula": "Ge5Te4S", "space_group": "Imm2", "property": "point defect", "of": {"defect": "Te vacancy", "site": ["Te", "4d", 0, 0.099, 0.1328]}, "method": {"name": "DD-RSH-CAM supercell at one k-point, with the atoms held where r²SCAN+rVV10 left them after a search in PBEsol, and corrected for its size", "program": "VASP 6.6.1, with our DFT code for the band gap and the permittivities, and pydefect 0.10.1 for the correction", "known_error": "Seven anion vacancies' levels were 0.2 eV from measured ones on average."}, "notes": ["Those differ slightly, which adds to the error of any difference between the runs, and can by itself fail a check.", "VASP then ran DD-RSH-CAM on four of the defect's structures and on the perfect cell, with the atoms held. Those are the states that were stable in r²SCAN or might become so, and the hybrid hasn't tested any other charge. The valence-band top is the perfect cell's highest level, moved by r²SCAN's step from its k-point to the true top, and the gap of 0.4 eV is DD-RSH-CAM's by our DFT code. These values leave out spin–orbit coupling, which narrows the ground state's gap by 0.07 eV. DD-RSH-CAM's share of exact exchange falls from 100% at short range to 3% at long range, which is the inverse of the crystal's electronic permittivity, and is half way between at 0.4 Å.", "A shallow level's depth isn't the hybrid's own, since the model takes its mass and permittivity from the study in r²SCAN."], "caution": "Some of these results are doubtful; see the notes after them.", "values": {"host_band_gap_eV": 0.37, "stable_charges": [0, -1, -2], "further_charges_may_be_stable": true, "transition_levels": [{"charges": "0/-1", "above_valence_band_eV": 0.0, "below_conduction_band_eV": 0.37, "kind": "shallow acceptor"}, {"charges": "-1/-2", "above_valence_band_eV": 0.0, "below_conduction_band_eV": 0.37, "kind": "shallow acceptor"}]}, "structure": {"cell": {"a": 4.07, "b": 29.217, "c": 4.345}, "sites": [["Ge", "2a", 0, 0, 0], ["Ge", "4d", 0, 0.2, 0.0633], ["Ge", "4d", 0, 0.4055, 0.0676], ["Te", "4d", 0, 0.099, 0.1328], ["Te", "4d", 0, 0.3021, 0.1307], ["S", "2b", 0, 0.5, 0.1501]], "relaxed_in": "r²SCAN+rVV10", "starting_structure": "a calculated one from the Alexandria database"}, "ground_state": {"method": "r²SCAN+rVV10", "program": "our DFT code", "energy_above_hull_meV_per_atom": 73, "magnetic_order": "none"}, "notes_on_the_results": {"notes": ["Charges from +2 to −4 were calculated, in a supercell of 60 atoms whose images lie 9.6 Å apart. There, at one mean-value k-point, away from Γ, VASP relaxed 24 defect structures with PBEsol, and then, with r²SCAN+rVV10, the best at each charge that the defect held. A relaxation stops, often at its first step in the second functional, once it is predicted to gain under 4 meV more in the first or 8 meV in the second, and that gain is counted. One that runs out of steps may have up to 50 meV left. The size correction (after Kumagai and Oba) uses a static permittivity taken as 37 to over 200 by axis. In our DFT code's perturbation theory with r²SCAN a polar vibration is imaginary, at 72i cm⁻¹, perhaps only for want of k-points, and that vibration is taken as real and very soft. That functional gives this crystal a direct gap of only 0.47 eV, so the permittivity is a rough one, from a coarse k-mesh that avoids the points of high symmetry. Of two sites it is on the one that is lowest at a charge of +2, by 0.05 eV in PBEsol. Its other charges were started only there, and on another site its levels may differ.", "The study in r²SCAN has these doubts. A charge more negative than −2 would be unusual for this defect, and isn't counted. Whether a charge more negative than −2 is stable isn't known, since that turns on an energy that this method can't give. The hybrid ran only on its structures, so a level beside a charge of −3 isn't settled here either.", "A carrier is widely spread in the hybrid. In so small a cell its exchange with itself and the size correction then make its level too deep, so that isn't settled. In our tests such acceptors came out 0.15 to 0.35 eV deeper than measured.", "A charge of −3 or −4 isn't counted, since its last carriers are probably the band's own, which only so small a cell holds near the defect.", "As the Fermi level rises through the gap, the defect's charge seems to go from 0 to −1, then −2, then −3, then −4. (0/−1) is shallow: no deeper state of its hole was found, and a hydrogen-like model with a calculated band mass of 0.15 free-electron masses binds it by under 0.01 eV. (−1/−2) is shallow: no deeper state of its hole was found, and a hydrogen-like model with a calculated band mass of 0.15 free-electron masses binds it by under 0.01 eV. (−2/−3) isn't settled, and came out 0.08 eV above the valence-band top and 0.28 eV below the conduction-band bottom. (−3/−4) isn't settled, and came out 0.15 eV above the valence-band top and 0.22 eV below the conduction-band bottom. No positive state was found to be stable in the gap.", "Counting from the valence-band top, the study from r²SCAN+rVV10's energies, in HSE06's gap of 0.6 eV, has (0/−1) shallow, under 0.01 eV from the valence-band top by a hydrogen-like model; (−1/−2) shallow, under 0.01 eV from the valence-band top by a hydrogen-like model; (−2/−3) at 0.02 eV; (−3/−4) at 0.08 eV. That puts (−2/−3) 0.53 eV and (−3/−4) 0.47 eV below HSE06's conduction-band bottom. Not all of that study's levels are settled.", "At a charge of −2, one Ge atom nearby moves 2.6 Å, into the empty site, and then has 5 Ge at 2.55 to 2.99 Å. At a charge of −3, with one unpaired electron, one Ge atom nearby moves 2.6 Å, into the empty site, and then has 5 Ge at 2.55 to 2.95 Å. At a charge of −4, one Ge atom nearby moves 2.7 Å, into the empty site, and then has 5 Ge at 2.56 to 2.93 Å.", "In DD-RSH-CAM some of the charge is in a band at a charge of −1, so that state is left out.", "At a charge of −2 and −3 a carrier has a wide orbital, which in so small a cell gains up to 0.05 eV too much by exchange with itself, so it may be bound that much less.", "That near the conduction-band bottom, and at so high a charge, (−2/−3) and (−3/−4) may not lie in the gap at all, given the error of the correction for the cell's size. At a charge of −3 or −4 the defect has more electrons than its kind usually holds. The extra electrons may be trapped on the host's atoms beside it, and no run shows whether they would be lower if trapped far away.", "These further numbers aren't settled. A state at a charge of −1 isn't counted, since some of the charge is in a band. If it is counted, then by DD-RSH-CAM's own states, at −1, −2, −3 and −4, (−1/−2) lies 0.22 eV inside the valence band. The energy of so spread a hole depends on the cell. At its one k-point, the perfect crystal's highest filled level lies 0.25 eV below the valence-band top, and the hole gains up to 0.05 eV by exchange with itself.", "At a charge of −2, −3 and −4 it has in effect become Ge on Te's site beside a vacancy of Ge. No barrier to that change was calculated, so a plain vacancy may persist, with other levels. Only the nearest neighbours are listed, so longer bonds may be left out.", "The remaining notes are on the crystal's structure and ground state.", "In r²SCAN+rVV10, a gap as narrow as this crystal's is often half the real one, or less."]}, "run_times": {"this_property": ["Our DFT code, r²SCAN DFPT permittivity and Born charges with their ground state (10 atoms, 192 k-points, 1,152-point k-mesh for the density and further k-points of its own for the field's response): 3.5 min on 16 vCPUs (AMD EPYC).", "Our DFT code, RPA@r²SCAN dielectric matrix at one q-point with its ground state (10 atoms, 9 k-points, 1,078 empty bands, 150 eV screening cutoff): 67 s on 16 vCPUs (AMD EPYC).", "Our DFT code, DD-RSH-CAM single point (10 atoms, 81 k-points): 3.6 min on 16 vCPUs (AMD EPYC).", "Our DFT code, DD-RSH-CAM's screened stand-in single point with band energies (10 atoms, 81 k-points, bands at 6 k-points): 4.8 min on 16 vCPUs (AMD EPYC).", "Our DFT code, r²SCAN single point, 2 runs (10 atoms): 12 s (49 k-points) and 18 s (192 k-points) on 4 vCPUs (AMD EPYC).", "Our DFT code, r²SCAN single point with band energies (10 atoms, 120 k-points, bands at 128 k-points): 17 s on 16 vCPUs (AMD EPYC).", "Our DFT code, r²SCAN single point with band energies, 3 runs (10 atoms): from 21 s (120 k-points, bands at 48 k-points) to 24 s (120 k-points, bands at 63 k-points) on 4 vCPUs (AMD EPYC), summing to 66 s.", "Our DFT code, HSE06 single point with band energies (10 atoms, 81 k-points, bands at 6 k-points): 4.8 min on 16 vCPUs (AMD EPYC).", "Our DFT code, r²SCAN DFPT permittivity and Born charges with their ground state (10 atoms, 49 k-points): 3.5 min on 16 vCPUs (AMD EPYC).", "Our DFT code, r²SCAN DFPT Γ-point phonons with their ground state (10 atoms, 49 k-points): 18 min on 16 vCPUs (AMD EPYC).", "pydefect, finite-size charge corrections, 28 runs: 3 to 4 s each on 4 vCPUs (AMD EPYC), summing to 99 s.", "Its runs, timed or not, include those on the perfect crystal, and the semilocal search for the defect's structures."]}}